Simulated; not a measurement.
{"formula": "Cs4PbSn3Cl12", "space_group": "Im-3m", "property": "relaxed structure and formation energy", "method": {"name": "r²SCAN+rVV10", "program": "our DFT code"}, "notes": ["A learned potential took the relaxation's first steps, and DFT finished it. No distortion of lower symmetry was looked for, except any that an order of spins or orbitals brings, so the crystal may be unstable against one.", "The values with spin–orbit coupling rest on a further run, with no atom moved. All the others leave it out. In our tests on six compounds, our DFT code and VASP differed by 0.01 eV per atom on average in the coupling's effect on the formation energy.", "The hull is built from a list of measured and predicted phases of these elements, in the same method. Most of those were relaxed by a learned potential and then loosely by DFT, which in a few left the potential's cell as it was.", "Without spin–orbit coupling, which lowers free atoms of Tl, Pb, Bi and Po, the cohesive energy is too high.", "A label such as Cl1 counts that element's sites, in the structure's order.", "The formation energy is relative to bcc Cs, fcc Pb, grey Sn and Cl₂ molecules.", "Our list of phases has no other structure of this formula, so none was compared.", "Without spin–orbit coupling, the gap in r²SCAN+rVV10 of a compound of Pb, Bi or Po can be far wider than the real one, as it is in PbTe and Bi₂Te₃.", "With spin–orbit coupling a gap in r²SCAN+rVV10 is usually too narrow, so it needn't be nearer the real one than the gap without."], "caution": "Some of these results are doubtful; see the notes after them.", "structure": {"cell": {"a": 11.097}, "sites": [["Cs", "8c", 0.25, 0.25, 0.25], ["Pb", "2a", 0, 0, 0], ["Sn", "6b", 0, 0.5, 0.5], ["Cl", "12d", 0.25, 0, 0.5], ["Cl", "12e", 0.2529, 0, 0]], "relaxed_in": "r²SCAN+rVV10", "before_relaxation": {"source": "a calculated one from the Alexandria database", "space_group": "Im-3m", "cell": {"a": 11.304}, "sites": [["Cs", "8c", 0.25, 0.25, 0.25], ["Pb", "2a", 0, 0, 0], ["Sn", "6b", 0, 0.5, 0.5], ["Cl", "12d", 0.25, 0, 0.5], ["Cl", "12e", 0.2529, 0, 0]]}}, "values": {"formation_energy_eV_per_atom": -1.724, "energy_above_hull_meV_per_atom": 28, "cohesive_energy_eV_per_atom": 3.34, "band_gap_eV": 1.13, "density_g_per_cm3": 3.7, "volume_Å3_per_atom": 34.16, "magnetic_order": "none", "formation_energy_with_spin_orbit_eV_per_atom": -1.705, "band_gap_with_spin_orbit_eV": 0.49, "dimensions_of_bonding": 3, "is_polar": false, "nearest_neighbours_Å": {"Sn–Cl": 2.74, "Pb–Cl": 2.81, "Cs–Cl": 3.92}, "neighbours": {"Cs": "12 Cl at 3.92 Å [CsCl₁₂ cuboctahedron]", "Pb": "6 Cl at 2.81 Å [PbCl₆ octahedron]", "Sn": "6 Cl (2 at 2.74 and 4 at 2.77 Å) [SnCl₆ octahedron]", "Cl1": "2 Sn at 2.77 Å (180° apart) and 4 Cs at 3.92 Å", "Cl2": "1 Sn at 2.74 Å, 1 Pb at 2.81 Å (Sn–Cl–Pb 180°) and 4 Cs at 3.92 Å"}, "lowest_mixture_of_other_formulas": [{"formula": "CsSnCl3", "space_group": "P2_1/c", "share_of_atoms": 0.75, "formation_energy_eV_per_atom": -1.724, "structure_is_from": "the Materials Project"}, {"formula": "CsPb2Cl5", "space_group": "I4/mcm", "share_of_atoms": 0.171, "formation_energy_eV_per_atom": -1.71, "structure_is_from": "the Materials Project"}, {"formula": "Cs4PbCl6", "space_group": "R-3c", "share_of_atoms": 0.079, "formation_energy_eV_per_atom": -2.113, "structure_is_from": "the Materials Project"}], "energy_above_that_mixture_meV_per_atom": 28}, "notes_on_the_results": {"notes": ["Through its 6 Cl, Pb shares corners with 6 Sn. Through its 6 Cl, Sn shares corners with 2 Pb and 4 Sn (Sn–Cl–Sn 180°). That count leaves out Cs.", "No moments survive from a start with parallel spins.", "Whether the band gap is direct is left open, since the calculated cell is nearly 4 copies of a smaller one, whose bands it folds together."], "on_the_method": {"known_error": "On compounds with a large volume per atom in our tests, it missed measured formation enthalpies by 0.06 eV per atom and volumes by 1.7% on average. Its competing phases and elements may have used any of our builds. Put on one zero, their energies agreed within 0.13 meV per atom in nine of ten, but about one magnetic run in fifty ended in another state."}}, "run_times": {"relaxation_and_ground_state": ["The learned potential PET-MAD, first guess at the structure, which DFT may not use (20 atoms): 8 s on 4 vCPUs (AMD EPYC).", "Our DFT code, r²SCAN+rVV10 single point, 2 runs (20 atoms): 11 s (2×2×2 k-mesh) and 25 s (3×3×3 k-mesh, spin-polarised) on 4 vCPUs (Intel Xeon).", "Our DFT code, r²SCAN+rVV10 relaxation, 2 runs (20 atoms): 9 s (4×4×4 k-mesh, 2 steps) and 14 s (3×3×3 k-mesh, 5 steps) on 16 vCPUs (Intel Xeon).", "Our DFT code, r²SCAN+rVV10 single point with band energies, 2 runs (20 atoms, 3×3×3 k-mesh): 6 s (bands at 22 k-points) and 15 s (bands at 11 k-points) on 16 vCPUs.", "Our DFT code, r²SCAN+rVV10+SOC single point with band energies, 2 runs (20 atoms, 2×2×2 k-mesh): 13 s (bands at 5 k-points) and 18 s (with a search for the band edges over many further k-points) on 16 vCPUs (Intel Xeon).", "Together these used 23 vCPU-minutes."]}}